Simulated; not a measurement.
{"formula": "Zn2MnTa2O8", "space_group": "C2/c", "property": "electronic permittivity and Born charges", "method": {"name": "HSE06 perturbation theory, with the ions held, on the structure from r²SCAN+U (U = 1.7 eV on Mn), in its magnetic order", "program": "dft", "known_error": "In our tests of HSE06 on 15 magnetic insulators, beside four in which it gave no value or didn't finish, the electronic permittivity was typically 6% from the measured one, and no crystal's mean error was much over 10%, except in two compounds of Eu, whose values were 20 and 51% too high."}, "notes": ["The indices and the reflectance, at normal incidence, hold well below the gap and above the vibrations, and the polarisability is by Clausius and Mossotti's relation. A single permittivity is a mean over directions, and the single index and the reflectance follow from the mean electronic permittivity. The principal indices are listed lowest first, and the birefringence is their spread.", "Tensors have x along a and y in the plane of a and b, and a Born tensor is that of the atom at its site's listed position, with a row for each direction of the field. An element's sites are numbered in the structure's order.", "The structure's stability wasn't tested in HSE06.", "The values leave out spin–orbit coupling.", "The remaining notes are on the crystal's structure and ground state.", "In our tests on oxides of divalent Mn or Ni, the gap in r²SCAN with a U was mostly too narrow, by up to 1.8 eV.", "r²SCAN+U can choose the wrong magnetic order, or give one to a crystal that really has none."], "caution": "Some of these results are doubtful; see the notes after them.", "values": {"electronic_permittivity": 4.19, "refractive_index": 2.05, "principal_refractive_indices": [2.019, 2.04, 2.082], "birefringence": 0.063, "reflectance_below_the_gap": 0.118, "electronic_polarisability_Å3_per_formula_unit": 18.4, "electronic_permittivity_tensor": [[4.11, 0, 0.09], [0, 4.16, 0], [0.09, 0, 4.3]], "born_charges_e": [{"site": "Zn", "mean": 2.35, "tensor": [[2.31, 0.01, -0.08], [-0.07, 2.39, -0.12], [-0.03, 0.22, 2.34]]}, {"site": "Mn", "mean": 2.81, "tensor": [[3.11, 0, 0.03], [0, 2.77, 0], [0.03, 0, 2.56]]}, {"site": "Ta", "mean": 5.72, "tensor": [[5.23, 0.06, 0.25], [-0.29, 5.52, 0.23], [0.31, -0.23, 6.41]]}, {"site": "O1", "mean": -2.27, "tensor": [[-2.38, -1.19, -0.73], [-1.21, -2.62, -0.56], [-0.73, -0.47, -1.8]]}, {"site": "O2", "mean": -2.44, "tensor": [[-1.79, -0.54, 0.45], [-0.46, -2.25, -0.81], [0.52, -0.89, -3.29]]}, {"site": "O3", "mean": -2.45, "tensor": [[-2.39, 0.38, 0.55], [0.43, -2.08, 0.42], [0.49, 0.52, -2.88]]}, {"site": "O4", "mean": -2.31, "tensor": [[-2.54, 0.69, -0.46], [0.92, -2.34, 0.34], [-0.58, 0.26, -2.06]]}]}, "structure": {"cell": {"a": 19.35, "b": 5.911, "c": 5.243, "beta": 90.22}, "sites": [["Zn", "8f", 0.22, 0.1522, 0.2341], ["Mn", "4e", 0, 0.156, 0.25], ["Ta", "8f", 0.1173, 0.3404, 0.7339], ["O", "8f", 0.0609, 0.1254, 0.5935], ["O", "8f", 0.0718, 0.3908, 0.0656], ["O", "8f", 0.1805, 0.396, 0.4354], ["O", "8f", 0.1941, 0.1466, 0.8649]], "relaxed_in": "r²SCAN+U (U = 1.7 eV on Mn)", "starting_structure": "a measured one from the Crystallography Open Database"}, "ground_state": {"method": "r²SCAN+U", "program": "dft", "energy_above_hull_meV_per_atom": 8, "magnetic_order": "antiferromagnetic"}, "notes_on_the_results": {"notes": ["The field's k-mesh was a little too coarse. So HSE06's response is corrected by half of the change that PBEsol+U shows from that mesh to a converged one, since HSE06's electronic permittivity changed by about that share in our tests. Uncorrected, the mean electronic permittivity is 4.13."]}, "run_times": {"this_property": ["HSE06 single point (26 atoms, 9 k-points, spin-polarised): 29 s on 16 vCPUs (AMD EPYC).", "HSE06 DFPT permittivity and Born charges with their ground state (26 atoms, 9 k-points, spin-polarised): 12 min on 16 vCPUs (AMD EPYC).", "PBEsol+U single point, 2 runs (26 atoms, spin-polarised): 37 s (36 k-points) and 85 s (128 k-points) on 4 vCPUs (Intel Xeon 6975P-C).", "PBEsol+U single point with band energies, 3 runs (26 atoms, 128 k-points, spin-polarised): from 97 s (bands at 15 k-points) to 3.4 min (bands at 74 k-points) on 4 vCPUs (Intel Xeon), summing to 7.5 min.", "PBEsol+U DFPT permittivity and Born charges with their ground state (26 atoms, 9 k-points, spin-polarised): 9.0 min on 4 vCPUs (AMD EPYC 7R43).", "PBEsol+U DFPT permittivity and Born charges with their ground state (26 atoms, 36 k-points, 240-point k-mesh for the field's response in a reduced basis, spin-polarised): 4.5 min on 32 vCPUs (Intel Xeon).", "Together these used 7.1 vCPU-hours."]}}